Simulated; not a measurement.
{"formula": "Ba3TaAs4", "space_group": "Pnma", "property": "orbital make-up of the electronic states", "method": {"name": "r²SCAN+rVV10, with Löwdin's projections of the states", "program": "our DFT code", "known_error": "In our tests on 61 crystals, our DFT code and VASP agreed within 0.05 eV on a centre and 1 point on a share nine times in ten, but another choice of orbitals often changes a share by 10 to 60% of itself, and typically moves a centre by 0.1 eV, or by 0.3 for an early metal's d and 0.7 for a metal's p."}, "notes": ["Our DFT code projects the states on free atoms' orbitals, made orthogonal by Löwdin's method, and our own script averages over energy, so counts and shares are approximate.", "A shell's centre is the mean energy of the middle 80% of its filled states, over all its element's atoms, and its marks are the means around their 10% and 90% points. Its count includes its share of the bonds, so a formally empty shell has one too.", "Energies are from the Fermi level, and states are counted down to −17 eV. A shell may have gaps between its marks, so its centre is a mean and needn't be a level. Weight in a distant band can pull a mark far out, and the centre too.", "Densities of states are of both spins, and are converged to about 5%, except beside narrow peaks and in dips. Those at the Fermi level are averaged over about 0.1 eV, so beside a steep edge they take in its tail.", "The rest of the states lies in shells that aren't named, such as most elements' outer s, or in no orbital, as between the atoms. Most metals' empty p shells aren't projected on, so their neighbours' counts and shares take in part of that weight.", "The empty d shell of Ba is projected on for the shares, and not for the counts.", "The d shell of Ba is wide enough to take in part of the neighbours' states, so its weight at the Fermi level can be too high.", "These states are calculated without spin–orbit coupling, which would split Ba 5p and Ta 5d."], "structure": {"cell": {"a": 9.126, "b": 10.958, "c": 9.983}, "sites": [["Ba", "4c", 0.146, 0.25, 0.0826], ["Ba", "8d", 0.0474, 0.5462, 0.3068], ["Ta", "4c", 0.2458, 0.25, 0.5251], ["As", "4c", 0.0068, 0.25, 0.414], ["As", "4c", 0.2002, 0.25, 0.7633], ["As", "8d", 0.1426, 0.5463, 0.9802]], "relaxed_in": "r²SCAN+rVV10", "starting_structure": "a calculated one from the Alexandria database"}, "values": {"filled_shells": {"Ba 5p": {"electrons_per_atom": 6.0, "centre_eV": -13.52, "lower_mark_eV": -13.9, "upper_mark_eV": -12.8}, "Ta 5d": {"electrons_per_atom": 4.0, "centre_eV": -2.36, "lower_mark_eV": null, "upper_mark_eV": -1.1}, "As 4s": {"electrons_per_atom": 1.7, "centre_eV": -10.12, "lower_mark_eV": -11.6, "upper_mark_eV": -8.4}, "As 4p": {"electrons_per_atom": 4.3, "centre_eV": -2.12, "lower_mark_eV": -3.8, "upper_mark_eV": -0.9}}, "states_at_the_fermi_level_per_eV_per_atom": 0.13, "mean_states_per_eV_per_atom_in_ranges_from_the_fermi_level": {"−1.5 to 0 eV": 0.48, "−0.3 to 0 eV": 0.15, "0 to 0.3 eV": 0.14, "0 to 1.5 eV": 0.28}, "shares_at_the_fermi_level_percent": {"As 4p": 52, "Ta 5d": 22, "Ba 5d": 16, "As 4s": 4, "the rest": 5}, "states_at_the_fermi_level_per_eV_per_atom_of_its_element": {"Ba 5d": 0.056, "Ta 5d": 0.24, "As 4s": 0.012, "As 4p": 0.14}}, "ground_state": {"method": "r²SCAN+rVV10", "program": "our DFT code", "energy_above_hull_meV_per_atom": 15, "magnetic_order": "none"}, "notes_on_the_results": {"notes": ["Part of Ta 5d lies far down, among the s bands, which pull its lower mark down to −6.6 eV, so that isn't given as a value.", "Within 1.5 eV of the Fermi level the density of states, per eV and atom and averaged over about 0.1 eV, is highest (0.97) at −1.05 eV. Unaveraged, it is under 0.002, as in a gap or a very light band, from about +0.74 to +1.04 eV."]}, "run_times": {"this_property": ["Our DFT code, r²SCAN+rVV10 single point with density of states, 2 runs (32 atoms, 4×4×4 k-mesh, 336-point k-mesh for the density of states): 3.7 to 4.4 min each on 16 vCPUs (AMD EPYC).", "Of these, the runs added for the analysis of the shells (methods run: r²SCAN+rVV10) used 59 vCPU-minutes.", "Of these, the runs added for the analysis of the Fermi level (methods run: r²SCAN+rVV10) used 71 vCPU-minutes.", "A calculation may also rest on runs that weren't added for it."]}}